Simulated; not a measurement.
{"formula": "Rb2Se2", "space_group": "P-62m", "property": "point defect", "of": {"defect": "Se vacancy", "site": ["Se", "2e", 0, 0, 0.3045]}, "method": {"name": "HSE06 supercell at one k-point, with the atoms held where r²SCAN+rVV10 left them after a search in PBEsol, and corrected for its size", "program": "VASP 6.6.1, with our DFT code for the band gap and the permittivities, and pydefect 0.10.1 for the correction", "known_error": "Seven anion vacancies' levels were 0.5 eV from measured ones on average."}, "notes": ["VASP then ran HSE06 on one of the defect's structures and on the perfect cell, with the atoms held. Those are the states that were stable in r²SCAN or might become so, and the hybrid hasn't tested any other charge. The valence-band top is the perfect cell's highest level, moved by r²SCAN's step from its k-point to the true top, and the gap of 1.9 eV is HSE06's by our DFT code.", "Only the nearest neighbours are listed, so longer bonds may be left out.", "The remaining notes are on the crystal's structure and ground state.", "A real form can lie above another if it is made at high pressure or temperature. DFT can also misrank two forms, as r²SCAN puts rutile above anatase, and hcp Co above bcc.", "The gap in r²SCAN+rVV10 is typically 20 to 30% too narrow, by our tests."], "values": {"host_band_gap_eV": 1.87, "stable_charges": [0], "transition_levels": []}, "structure": {"cell": {"a": 9.272, "c": 6.145}, "sites": [["Rb", "3f", 0.3134, 0, 0], ["Rb", "3g", 0.6479, 0, 0.5], ["Se", "2e", 0, 0, 0.3045], ["Se", "4h", "1/3", "2/3", 0.1969]], "relaxed_in": "r²SCAN+rVV10", "starting_structure": "a calculated one from the Materials Project"}, "ground_state": {"method": "r²SCAN+rVV10", "program": "our DFT code", "energy_above_hull_meV_per_atom": 14, "magnetic_order": "none"}, "notes_on_the_results": {"notes": ["Charges from +2 to −2 were calculated, in a supercell of 48 atoms whose images lie 11.1 Å apart. There, at one mean-value k-point, away from Γ, VASP relaxed eight defect structures with PBEsol, and then, with r²SCAN+rVV10, the best at each charge that the defect held. A relaxation stops, often at its first step in the second functional, once it is predicted to gain under 4 meV more in the first or 8 meV in the second, and that gain is counted. One that runs out of steps may have up to 50 meV left. The size correction (after Kumagai and Oba) uses a static permittivity of 4.7 to 6.8 by axis. Of two sites it is on the one that is lowest at a charge of 0, by 0.18 eV in PBEsol. Its other charges were started only there, and on another site its levels may differ.", "The defect is neutral at every Fermi level, with no level found in the gap. No positive state was found to be stable in the gap. No negative state was found to be stable in the gap.", "Counting from the valence-band top, the study from r²SCAN+rVV10's energies, in the same gap, has no level in the gap.", "At a charge of 0, one Se atom nearby moves 1.1 Å, to lie between two empty sites, and then has 9 Rb at 3.42 to 4.10 Å.", "The remaining notes are on the crystal's structure and ground state.", "The crystal lies 14 meV per atom above another structure of this formula, one built by analogy with a form of RbTe, in space group Pbam."]}, "run_times": {"this_property": ["Our DFT code, r²SCAN single point, 2 runs (12 atoms): 17 s (36 k-points) and 27 s (96 k-points) on 4 vCPUs (AMD EPYC).", "Our DFT code, r²SCAN single point with band energies (12 atoms, 36 k-points, bands at 44 k-points): 20 s on 16 vCPUs (AMD EPYC).", "Our DFT code, r²SCAN single point with band energies, 2 runs (12 atoms, 36 k-points): 22 s (bands at 6 k-points) and 25 s (bands at 12 k-points) on 4 vCPUs (AMD EPYC).", "Our DFT code, HSE06 single point with band energies (12 atoms, 45 k-points, bands at 1 k-point): 81 s on 16 vCPUs (AMD EPYC).", "Our DFT code, r²SCAN single point with band energies (12 atoms, 80 k-points, bands at 4 k-points): 17 s on 4 vCPUs (AMD EPYC).", "Our DFT code, r²SCAN DFPT Γ-point phonons, permittivity and Born charges with their ground state (12 atoms, 45 k-points, further k-points of its own for the field's response): 79 s on 16 vCPUs (AMD EPYC).", "pydefect, finite-size charge corrections, 6 runs: 2 to 3 s each on 4 vCPUs, summing to 13 s.", "Its runs, timed or not, include those on the perfect crystal, and the semilocal search for the defect's structures."]}}